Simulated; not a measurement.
{"formula": "Mg4MnSe5", "space_group": "I-4", "property": "effective masses", "method": {"name": "r²SCAN+rVV10 without spin–orbit coupling or phonons, as the bare bands' conductivity masses, averaged over each edge's carriers at 300 K", "program": "The DFT code and BoltzTraP2 26.3.1", "known_error": "We have no test on magnets, whose masses depend strongly on the functional."}, "notes": ["A carrier's mass is the harmonic mean over directions.", "The distance to the next band is the least at one k-point, among the states within 0.1 eV of the edge.", "The masses are averaged over magnetic domains.", "The moments are held in their order, which a real crystal may have lost at 300 K. Another order, even of nearly the same energy, can halve or double a heavy mass.", "The remaining notes are on the crystal's structure and ground state.", "Without a U, the gap in r²SCAN+rVV10 of a compound with moments on an open d shell can be several times too narrow.", "r²SCAN+rVV10 can choose the wrong magnetic order, or give one to a crystal that really has none."], "caution": "The crystal's structure or ground state is in some doubt; see the notes after the results.", "structure": {"cell": {"a": 9.348, "c": 5.913}, "sites": [["Mg", "8g", 0.1002, 0.2994, 0.4993], ["Mn", "2a", 0, 0, 0], ["Se", "2c", 0, 0.5, 0.25], ["Se", "8g", 0.0988, 0.8013, 0.7525]], "relaxed_in": "r²SCAN+rVV10", "starting_structure": "a calculated one, made by putting other elements into a structure from the Materials Project or the Crystallography Open Database and relaxing it with the learned potential PET-OMat"}, "values": {"electron_mass_mₑ": 0.26, "electron_masses_by_direction_mₑ": {"in the ab plane": 0.26, "along c": 0.25}, "electron_density_of_states_mass_mₑ": 0.25, "effective_density_of_conduction_states_at_300_K_per_cm3": 3.1e+18, "distance_to_the_next_conduction_band_of_its_spin_eV": 0.42, "hole_mass_mₑ": 2.4, "hole_masses_by_direction_mₑ": {"in the ab plane": 2.1, "along c": 3.7}, "hole_density_of_states_mass_mₑ": 3.9, "effective_density_of_valence_states_at_300_K_per_cm3": 1.9e+20, "distance_to_the_next_valence_band_of_its_spin_eV": 0.01}, "ground_state": {"method": "r²SCAN+rVV10", "program": "dft", "energy_above_hull_meV_per_atom": 31, "magnetic_order": "antiferromagnetic", "kind_of_order_is_decided_in_this_method": false}, "notes_on_the_results": {"notes": ["The magnetic cell is twice as large as the crystal's primitive cell. That folds the bands, so the next band can be the same one, brought from another wavevector.", "The remaining notes are on the crystal's structure and ground state.", "The magnetic order is undecided, since the lowest states are too close to rank with confidence.", "The gap depends on the order: in r²SCAN+rVV10 and on the same k-points, another state, with a net moment of 5.0 μB per formula unit, has a gap that is 0.21 eV narrower."]}, "run_times": {"this_property": ["r²SCAN+rVV10 single point with band energies, 5 runs (20 atoms, 96 k-points, spin-polarised): from 87 s (bands at 62 k-points) to 4.6 min (bands at 320 k-points) on 16 vCPUs (AMD EPYC), summing to 17 min.", "BoltzTraP2, band interpolation and Boltzmann transport (20 atoms, 12 bands, 591 irreducible k-points): 9 s on 4 vCPUs (AMD EPYC).", "Together these used 4.5 vCPU-hours."]}}